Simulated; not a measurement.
{"material": "amorphous Ti₀.₈Ta₀.₂O₂.₁ on GaN", "family": "amorphous insulators on GaN and silicon carbide", "design": {"channel": "GaN", "host": "Ti", "guest": "Ta", "share": 0.2, "nitrogen": 0}, "what": "one cell of amorphous Ti₀.₈Ta₀.₂O₂.₁", "formula": "Ta6Ti24O63", "method": "Quenched from the melt with the learned potential PET-MAD, which also gave the vibrations, and relaxed with its cell in r²SCAN (our DFT code). The gap with vibrations is from one snapshot, so its difference from the gap at rest is noisy. A gap is at Γ. It passes over one filled level for every 20 anions, and up to as many empty ones that are spread over fewer than ten atoms. The number of empty levels that are passed over is 0 in r²SCAN, 0 in HSE06, and in dielectric-dependent PBE0 0 at rest and 3 in the snapshot. So those four gaps may not all end on the same level. With no empty level passed over in each, and the same filled ones, the gaps would be 3.51, 4.72, 5.22 and 4.60 eV. Our DFT code is version 0.2.0, and VASP is version 6.6.1, in our patched build r10. PET-MAD gives forces in two ways, as the gradient of its energy and by a quicker direct prediction, which needn't agree with it. This cell was quenched with the gradient, and the glasses in the method's own check against measurements with the direct forces. The optical permittivity is from r²SCAN in VASP.", "check_against_measurements": {"summary": "Barriers for holes were compared with 18 photoemission values from three groups, mostly of simple oxides on GaN. A change of insulator within one group's values was 0.63 eV off, against 1.03 eV for predicting no change, but among the metal oxides alone it was hardly better than predicting no change. Barriers for electrons failed the same check (1.6 eV off, no better than no change), and oxynitrides, the interface's own dipole and the other properties are unchecked.", "properties": {"barrier for holes": {"bar": "missed, with an error in a change of 0.63 eV, where 0.5 was allowed and predicting no change gives 1.03", "least_change_taken_as_resolved": "0.65 eV"}}, "failed": {"barrier for electrons": "an error in a change of 1.63 eV, against a bar of 0.50 and 1.60 for predicting no change"}}, "known_limit": "Against 12 measured cases on GaN and SiC, ten of this method's conduction edges were within about 0.8 eV, as often high as low. MgO's was about 3 eV too low, and that of an oxide of Al and Ti 1.5 eV too high. So a change in the barrier for electrons between insulators was no better than predicting none.", "caveats": ["By our own rule, a cell is partly crystallised if its cations' strongest Bragg peak is over half a perfect crystal's. Glassy ones have 0.15 to 0.4 of it, and some lie between.", "The hybrid's gaps of these glasses can miss those of real films by about 2 eV either way. Silica's is 9.9 eV against a measured 8.9 (Afanas'ev and Stesmans, 2000), and MgO's barriers on GaN are 2.3 eV for holes and 0.1 for electrons, against a measured 1.2 and 2.8 (Supardan and colleagues, 2019)."], "quench_ps": 14.1, "partly_crystallised": false, "density_g_cm3": 4.251, "optical_permittivity_zz": 4.487, "gap_ev": {"r2scan": 3.514, "hse06": 4.715, "dielectric_dependent_pbe0": 5.221, "dielectric_dependent_pbe0_with_vibrations": 4.944}, "cations": {"Ta": {"anions_around": 6.167, "median_bond_angstrom": 1.959}, "Ti": {"anions_around": 5.208, "median_bond_angstrom": 1.922}}, "largest_force_left_ev_angstrom": 0.057, "structure_from_learned_potential": {"lattice_angstrom": [[10.857, 0.0, 0.0], [0.0, 10.857, 0.0], [0.0, 0.0, 10.857]], "sites_fractional": [["Ti", 0.401, 0.8088, 0.5004], ["Ti", 0.5517, 0.1641, 0.7888], ["O", 0.45, 0.7563, 0.3511], ["Ta", 0.6141, 0.3403, 0.4879], ["O", 0.2357, 0.1953, 0.6127], ["O", 0.7752, 0.9459, 0.7068], ["O", 0.2881, 0.3585, 0.003], ["Ti", 0.4259, 0.8943, 0.8146], ["O", 0.5963, 0.539, 0.7732], ["O", 0.7325, 0.2056, 0.4728], ["O", 0.8314, 0.065, 0.272], ["O", 0.7137, 0.7316, 0.7009], ["Ti", 0.4377, 0.5844, 0.7791], ["O", 0.3448, 0.4716, 0.677], ["O", 0.9387, 0.126, 0.6245], ["O", 0.6059, 0.6366, 0.1767], ["O", 0.2758, 0.6873, 0.5323], ["O", 0.2139, 0.1281, 0.9888], ["O", 0.86, 0.9219, 0.4998], ["O", 0.7312, 0.1753, 0.0635], ["Ta", 0.9045, 0.9173, 0.3348], ["O", 0.8221, 0.7295, 0.9198], ["Ti", 0.3443, 0.4965, 0.0756], ["O", 0.73, 0.1748, 0.7969], ["Ti", 0.7521, 0.2953, 0.9557], ["O", 0.3423, 0.909, 0.9739], ["Ti", 0.1821, 0.9752, 0.9033], ["O", 0.0994, 0.3334, 0.1579], ["O", 0.213, 0.5937, 0.1159], ["O", 0.2039, 0.4139, 0.4841], ["Ta", 0.8913, 0.262, 0.5237], ["Ti", 0.4197, 0.3064, 0.2787], ["Ti", 0.0662, 0.5224, 0.1294], ["Ti", 0.6708, 0.4822, 0.1926], ["O", 0.792, 0.4095, 0.55], ["O", 0.0012, 0.2711, 0.3962], ["Ti", 0.7272, 0.8243, 0.5435], ["O", 0.4377, 0.2958, 0.4571], ["O", 0.5623, 0.8495, 0.5429], ["Ti", 0.4402, 0.2656, 0.9967], ["Ti", 0.3677, 0.3015, 0.6405], ["Ti", 0.0959, 0.1925, 0.7007], ["O", 0.9915, 0.1285, 0.0787], ["O", 0.417, 0.7444, 0.7264], ["O", 0.4899, 0.4024, 0.1156], ["Ti", 0.8596, 0.0645, 0.7851], ["O", 0.5087, 0.0165, 0.7288], ["O", 0.5947, 0.362, 0.3107], ["O", 0.067, 0.9809, 0.3485], ["O", 0.7884, 0.6577, 0.5105], ["O", 0.0472, 0.5016, 0.3026], ["Ti", 0.0072, 0.439, 0.8041], ["Ti", 0.228, 0.0315, 0.3472], ["O", 0.2958, 0.9797, 0.2091], ["O", 0.1368, 0.2991, 0.8234], ["O", 0.0042, 0.3401, 0.6475], ["O", 0.794, 0.5134, 0.298], ["O", 0.0228, 0.5879, 0.5233], ["O", 0.9197, 0.2721, 0.9026], ["Ta", 0.09, 0.2545, 0.9996], ["O", 0.8294, 0.9737, 0.9308], ["Ti", 0.5843, 0.7844, 0.2554], ["Ti", 0.9404, 0.7881, 0.0198], ["O", 0.0467, 0.0672, 0.8147], ["O", 0.0453, 0.4481, 0.9708], ["O", 0.5911, 0.5037, 0.5424], ["O", 0.9542, 0.744, 0.3316], ["O", 0.1182, 0.5516, 0.7472], ["O", 0.488, 0.102, 0.9539], ["O", 0.9646, 0.6477, 0.1024], ["O", 0.8807, 0.885, 0.1467], ["O", 0.0802, 0.8522, 0.954], ["Ti", 0.4201, 0.006, 0.0948], ["Ta", 0.1787, 0.5556, 0.5813], ["Ta", 0.7276, 0.5585, 0.6555], ["O", 0.5495, 0.2678, 0.6425], ["O", 0.2489, 0.2039, 0.3324], ["O", 0.3068, 0.4233, 0.2586], ["O", 0.2658, 0.9495, 0.765], ["O", 0.3182, 0.9484, 0.4646], ["O", 0.7532, 0.4291, 0.0574], ["O", 0.5816, 0.3117, 0.9108], ["Ti", 0.7259, 0.8399, 0.843], ["Ti", 0.917, 0.5985, 0.386], ["O", 0.3908, 0.2483, 0.7978], ["Ti", 0.1482, 0.3491, 0.3327], ["O", 0.8519, 0.5012, 0.7659], ["Ti", 0.8466, 0.0585, 0.1044], ["O", 0.5434, 0.9172, 0.1572], ["O", 0.4289, 0.1821, 0.1575], ["O", 0.3989, 0.579, 0.938], ["O", 0.715, 0.8286, 0.3495], ["O", 0.5743, 0.8453, 0.8979]]}, "structure_after_r2scan": {"lattice_angstrom": [[10.417, -0.379, -0.053], [-0.379, 10.795, -0.201], [-0.053, -0.201, 11.282]], "sites_fractional": [["Ti", 0.4017, 0.8196, 0.4796], ["Ti", 0.5361, 0.1635, 0.7842], ["O", 0.4387, 0.7578, 0.3374], ["Ta", 0.6198, 0.3317, 0.4857], ["O", 0.2215, 0.1968, 0.5924], ["O", 0.7817, 0.9468, 0.718], ["O", 0.2904, 0.3579, 0.019], ["Ti", 0.4187, 0.8922, 0.8219], ["O", 0.5991, 0.5291, 0.7671], ["O", 0.7383, 0.2011, 0.4778], ["O", 0.8209, 0.066, 0.2646], ["O", 0.7247, 0.7286, 0.7208], ["Ti", 0.4379, 0.5734, 0.7883], ["O", 0.3439, 0.4647, 0.6724], ["O", 0.9333, 0.1435, 0.6386], ["O", 0.5514, 0.6014, 0.1649], ["O", 0.2876, 0.6955, 0.5375], ["O", 0.2274, 0.138, 0.979], ["O", 0.8331, 0.9317, 0.4874], ["O", 0.7304, 0.1755, 0.0646], ["Ta", 0.8815, 0.919, 0.3278], ["O", 0.7956, 0.7317, 0.9532], ["Ti", 0.3843, 0.507, 0.0912], ["O", 0.7225, 0.1821, 0.8032], ["Ti", 0.7463, 0.2914, 0.9607], ["O", 0.3165, 0.8936, 0.9693], ["Ti", 0.1738, 0.9764, 0.8941], ["O", 0.0943, 0.3472, 0.1567], ["O", 0.2462, 0.5953, 0.1288], ["O", 0.2104, 0.4273, 0.4734], ["Ta", 0.9032, 0.2711, 0.528], ["Ti", 0.4176, 0.2929, 0.2775], ["Ti", 0.0839, 0.5301, 0.1339], ["Ti", 0.6632, 0.469, 0.1921], ["O", 0.8082, 0.4181, 0.5417], ["O", 0.0053, 0.2723, 0.3976], ["Ti", 0.7334, 0.8307, 0.58], ["O", 0.4364, 0.2842, 0.453], ["O", 0.567, 0.8363, 0.542], ["Ti", 0.421, 0.2425, 0.0053], ["Ti", 0.3706, 0.298, 0.626], ["Ti", 0.1022, 0.2032, 0.7045], ["O", 0.0052, 0.1348, 0.079], ["O", 0.4119, 0.7311, 0.7547], ["O", 0.4986, 0.374, 0.1245], ["Ti", 0.8598, 0.0821, 0.7981], ["O", 0.5078, 0.0059, 0.7275], ["O", 0.6045, 0.3477, 0.3138], ["O", 0.0555, 0.9916, 0.3543], ["O", 0.7946, 0.6726, 0.5252], ["O", 0.0509, 0.5113, 0.3026], ["Ti", 0.0256, 0.4528, 0.808], ["Ti", 0.223, 0.0325, 0.3373], ["O", 0.2718, 0.965, 0.1996], ["O", 0.1448, 0.3155, 0.8277], ["O", 0.0278, 0.3579, 0.6484], ["O", 0.7809, 0.5369, 0.2982], ["O", 0.0288, 0.5923, 0.5257], ["O", 0.9215, 0.2657, 0.9079], ["Ta", 0.1022, 0.2687, 0.9989], ["O", 0.8246, 0.9881, 0.9353], ["Ti", 0.565, 0.768, 0.2289], ["Ti", 0.942, 0.782, 0.0299], ["O", 0.0485, 0.0771, 0.8136], ["O", 0.0573, 0.4606, 0.9733], ["O", 0.5979, 0.4947, 0.5443], ["O", 0.9572, 0.7543, 0.34], ["O", 0.1362, 0.5705, 0.7513], ["O", 0.4669, 0.0837, 0.9423], ["O", 0.981, 0.6522, 0.112], ["O", 0.9032, 0.8968, 0.1437], ["O", 0.0585, 0.8491, 0.9292], ["Ti", 0.4019, 0.9897, 0.0906], ["Ta", 0.186, 0.5583, 0.5848], ["Ta", 0.7374, 0.5593, 0.6572], ["O", 0.5531, 0.2607, 0.6366], ["O", 0.2456, 0.2054, 0.3163], ["O", 0.323, 0.4225, 0.2653], ["O", 0.2581, 0.9444, 0.7638], ["O", 0.3246, 0.9599, 0.4477], ["O", 0.7559, 0.4294, 0.0648], ["O", 0.566, 0.299, 0.9171], ["Ti", 0.728, 0.8429, 0.8586], ["Ti", 0.9192, 0.608, 0.3903], ["O", 0.3752, 0.2336, 0.773], ["Ti", 0.1493, 0.362, 0.3278], ["O", 0.8634, 0.503, 0.7632], ["Ti", 0.8515, 0.0634, 0.1041], ["O", 0.5275, 0.9007, 0.1425], ["O", 0.4261, 0.1611, 0.1547], ["O", 0.4156, 0.5621, 0.9448], ["O", 0.7131, 0.8144, 0.2953], ["O", 0.5719, 0.8533, 0.9048]]}, "run_times": ["r²SCAN and HSE06 on the channel's crystal in our DFT code (4 atoms): 11 s on 16 vCPUs (Intel Xeon).", "melt and quench of the insulator on the channel with PET-MAD, 10 runs (270 atoms): 839 to 1,873 s each on 16 vCPUs (AMD EPYC, Intel Xeon).", "r²SCAN relaxation of the stack in our DFT code, 10 runs (360 atoms): 321 to 959 s each on 16 vCPUs (AMD EPYC, Intel Xeon).", "melt, quench and vibrations of the glass with PET-MAD, on its energy's gradient, 6 runs (93 atoms): 1,934 to 2,154 s each on 4 vCPUs (Intel Xeon).", "r²SCAN relaxation of the glass in our DFT code, 6 runs (93 atoms): 143 to 444 s each on 16 vCPUs (AMD EPYC, Intel Xeon).", "levels of the glass in our DFT code, once with HSE06 and twice with dielectric-dependent PBE0, 6 runs (93 atoms): 207 to 388 s each on 16 vCPUs (AMD EPYC, Intel Xeon)."]}